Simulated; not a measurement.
{"formula": "TaV2", "space_group": "Fd-3m", "property": "orbital make-up of the electronic states", "method": {"name": "r²SCAN, with Löwdin's projections of the states", "program": "our DFT code", "known_error": "In our tests on 61 crystals, our DFT code and VASP agreed within 0.05 eV on a centre and 1 point on a share nine times in ten, but another choice of orbitals often changes a share by 10 to 60% of itself, and typically moves a centre by 0.1 eV, or by 0.3 for an early metal's d and 0.7 for a metal's p."}, "notes": ["Our DFT code projects the states on free atoms' orbitals, made orthogonal by Löwdin's method, and our own script averages over energy, so counts and shares are approximate.", "A shell's centre is the mean energy of the middle 80% of its filled states, over all its element's atoms, and its marks are the means around their 10% and 90% points. Its count includes its share of the bonds, so a formally empty shell has one too.", "Energies are from the Fermi level, and states are counted down to −17 eV. A shell may have gaps between its marks, so its centre is a mean and needn't be a level. Weight in a distant band can pull a mark far out, and the centre too.", "Densities of states are of both spins, and are converged to about 5%, except beside narrow peaks and in dips. Those at the Fermi level are averaged over about 0.1 eV, so beside a steep edge they take in its tail.", "The rest of the states lies in shells that aren't named, such as most elements' outer s, or in no orbital, as between the atoms. Most metals' empty p shells aren't projected on, so their neighbours' counts and shares take in part of that weight.", "These states are calculated without spin–orbit coupling, which would split Ta 5d.", "The remaining notes are on the crystal's structure and ground state.", "A real form can lie above another if it is made at high pressure or temperature. DFT can also misrank two forms, as r²SCAN puts rutile above anatase, and hcp Co above bcc."], "values": {"filled_shells": {"Ta 5d": {"electrons_per_atom": 4.0, "centre_eV": -1.36, "lower_mark_eV": -3.2, "upper_mark_eV": -0.3}, "V 3d": {"electrons_per_atom": 4.0, "centre_eV": -1.12, "lower_mark_eV": -3.0, "upper_mark_eV": -0.2}}, "states_at_the_fermi_level_per_eV_per_atom": 1.72, "mean_states_per_eV_per_atom_in_ranges_from_the_fermi_level": {"−1.5 to 0 eV": 1.97, "−0.3 to 0 eV": 2.19, "0 to 0.3 eV": 0.63, "0 to 1.5 eV": 0.53}, "shares_at_the_fermi_level_percent": {"V 3d": 59, "Ta 5d": 22, "the rest": 19}, "states_at_the_fermi_level_per_eV_per_atom_of_its_element": {"Ta 5d": 1.12, "V 3d": 1.52}}, "structure": {"origin_choice": 2, "cell": {"a": 7.099}, "sites": [["Ta", "8a", 0.125, 0.125, 0.125], ["V", "16d", 0.5, 0.5, 0.5]], "relaxed_in": "r²SCAN", "starting_structure": "a measured one from the Crystallography Open Database"}, "ground_state": {"method": "r²SCAN", "program": "our DFT code", "energy_above_hull_meV_per_atom": 15, "magnetic_order": "none"}, "notes_on_the_results": {"notes": ["Within 1.5 eV of the Fermi level the density of states, per eV and atom and averaged over about 0.1 eV, is highest (2.81) at −0.75 eV. It stays above half of that from −1.28 to +0.03 eV. Within 1.5 eV of the Fermi level it is lowest (0.19) at +0.40 eV.", "The remaining notes are on the crystal's structure and ground state.", "The crystal lies 15 meV per atom above another structure of this formula, one built by analogy in space group P6_3/mmc."]}, "run_times": {"this_property": ["Our DFT code, r²SCAN single point with density of states (6 atoms, 9×9×9 k-mesh, 16×16×16 k-mesh for the density of states): 8 s on 4 vCPUs (AMD EPYC)."]}}